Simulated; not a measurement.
{"formula": "Ti3CoIr2", "space_group": "P4/mmm", "property": "Bader charges", "method": {"name": "r²SCAN, with Bader's analysis of the density", "program": "our DFT code", "known_error": "In our tests on over 100 crystals, our DFT code's and VASP's mean charges of an element differed by 0.01 e in the median, and by about 0.3 e at most, in perchlorates, where our DFT code's match a calculation with all the electrons."}, "notes": ["Sites are numbered by element in the order of the structure's list, and are given only where an element's atoms differ by 0.05 e or more.", "A Bader charge is not an oxidation state: in a salt it's usually smaller, and in an alloy it also counts how the atoms share the space.", "Our own script averages the atoms' charges, and gives any maximum of the density on a bond between two like atoms of a non-metal or metalloid to those atoms.", "Electrons between the atoms, as in an electride, count as an atom's unless the density has a maximum there.", "The values leave out spin–orbit coupling.", "The remaining notes are on the crystal's structure and ground state.", "r²SCAN puts the magnetic metals Cr, Fe and Co too low in energy beside many of their compounds, so one that has been made can seem unstable, most of all where that element is among its competing phases.", "r²SCAN can give a metal moments that are too large, or that the real one lacks, and can choose the wrong order."], "caution": "The crystal's structure or ground state is in some doubt; see the notes after the results.", "values": {"mean_charges_e": {"Ti": 1.47, "Co": -1.18, "Ir": -1.61}, "charges_of_unlike_sites_e": {"Ti1": 1.53, "Ti2": 1.44}, "mean_basin_volumes_Å3": {"Ti": 9.2, "Co": 16.2, "Ir": 21.2}}, "structure": {"cell": {"a": 2.97, "c": 9.778}, "sites": [["Ti", "1a", 0, 0, 0], ["Ti", "2g", 0, 0, 0.3457], ["Co", "1d", 0.5, 0.5, 0.5], ["Ir", "2h", 0.5, 0.5, 0.1786]], "relaxed_in": "r²SCAN", "starting_structure": "a calculated one from the Alexandria database"}, "ground_state": {"method": "r²SCAN", "program": "our DFT code", "energy_above_hull_meV_per_atom": 47, "magnetic_order": "ferromagnetic", "kind_of_order_is_decided_in_this_method": false}, "notes_on_the_results": {"notes": ["The remaining notes are on the crystal's structure and ground state.", "The magnetic order is undecided, since the lowest states are too close to rank with confidence."]}, "run_times": {"this_property": ["Our DFT code, r²SCAN single point with Bader charges (6 atoms, 1,152 k-points, spin-polarised): 79 s on 4 vCPUs (AMD EPYC)."]}}